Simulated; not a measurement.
{"material": "amorphous MgO on InAlAs₂", "family": "amorphous insulators on silicon, germanium and other cubic channels", "design": {"channel": "InAlAs2", "host": "Mg", "guest": null, "share": 0.4, "nitrogen": 0}, "what": "one periodic stack of amorphous MgO and InAlAs₂(001), with two interfaces", "formula": "Al24In24Mg91As40O103", "method": "A stack is periodic, with two abrupt interfaces on InAlAs₂(001), and has no native oxide, interlayer, hydrogen or fixed charge. Both of the channel's faces end in Al and In. The insulator has just enough extra anions to take the electrons of the faces' cut bonds. The channel is an unstrained, ordered cell of eight atoms, and not a random alloy. The insulator was melted and quenched between the faces by the learned potential PET-MAD, with every mass set to 25 u, under restraints that keep the channel whole, its back bonds free of anions, the anions apart and the film unpolarised. Then r²SCAN relaxed it for up to about eight steps at one k-point, with the channel's inner planes held, and lined up the two sides by the potentials at their atoms. The insulator's edges are medians over 6 cells of the glass alone, which PET-MAD quenched and r²SCAN relaxed. They are from PBE0 with 1/ε∞ of exact exchange, in one snapshot of PET-MAD's zero-point and 300 K vibrations. The channel's edges are HSE06's at r²SCAN's lattice, with the valence edge raised as spin–orbit coupling raises r²SCAN's. The code is our DFT code, but for the channel's lattice and spin–orbit shift and the glass's ε∞, which are VASP's.", "check_against_measurements": {"summary": "This method failed its check, against internal photoemission from one group on 12 channels and photoemission from seven groups on silicon. Between channels, a change in the insulator's conduction edge over the channel's valence edge was 0.68 eV off (root mean square), where 0.5 was allowed and predicting no change gives 0.70. A change of insulator was 0.69 eV off for electrons, against 0.64, and 0.87 for holes, against 0.92. Without silica, both were about twice as far off as predicting no change. Against internal photoemission, the conduction edges of insulators other than silica lay 0.5 eV too low on silicon, on average, and 0.5 eV too high on germanium. Barriers for holes were 0.7 eV too high on average, and Al₂O₃'s and HfO₂'s on silicon 0.9 to 2.3 eV too high. Nine of the alloy channels weren't compared, SiGe among them. The channel's gap, which the barrier for electrons subtracts, is unchecked, as are the density, the permittivity and the bonds.", "properties": {}}, "caveats": ["The potential feels no long-range field, and it sets where the ions near the interface end up, and so the interface's dipole. Melting eight pairs again in r²SCAN moved their mean barriers by up to 0.7 eV, and the standard errors leave that out.", "A stack has a gap if r²SCAN gives it over 0.3 eV at its one k-point. The others are averaged in, and the mean is unsound if they are the majority.", "By our own rule, a cell is partly crystallised if its cations' strongest Bragg peak is over half a perfect crystal's. Glassy ones have 0.15 to 0.4 of it, and some lie between.", "The hybrid's gaps of these glasses can miss those of real films by about 2 eV either way. Silica's is 9.9 eV against a measured 8.9 (Afanas'ev and Stesmans, 2000)."], "this_stack": {"electron_barrier_ev": 1.373, "hole_barrier_ev": 2.926, "r2scan_gap_at_one_k_point_ev": 1.81}, "mean_of_all_stacks": {"electron_barrier_ev": 1.332, "hole_barrier_ev": 2.968, "percent_with_a_gap": 100.0}, "partly_crystallised": false, "strongest_bragg_peak_of_the_cations": 0.151, "mean_atom_of_the_channel_faces": {"bonds_to_insulator_anions": 2.062, "bonds_to_insulator_cations": 0.375, "bonds_along_the_face": 0.0, "share_with_under_four_bonds": 0.0}, "largest_force_left_ev_angstrom": 0.141, "quench_ps": 14.1, "structure_from_learned_potential": {"lattice_angstrom": [[11.771, 0.0, 0.0], [0.0, 11.771, 0.0], [0.0, 0.0, 33.683]], "sites_fractional": [["Al", 0.0139, 0.0018, 0.4327], ["In", 0.2134, 0.2097, 0.4319], ["Al", 0.0168, 0.5295, 0.4422], ["In", 0.2481, 0.7441, 0.4368], ["Al", 0.5043, 0.0013, 0.428], ["In", 0.7207, 0.2301, 0.4307], ["Al", 0.5263, 0.4909, 0.4452], ["In", 0.8094, 0.795, 0.4389], ["As", 0.1049, 0.3757, 0.3975], ["As", 0.3763, 0.1214, 0.3891], ["As", 0.1192, 0.8681, 0.3905], ["As", 0.3996, 0.6202, 0.4], ["As", 0.6061, 0.3748, 0.3903], ["As", 0.8874, 0.128, 0.3934], ["As", 0.6256, 0.8614, 0.3953], ["As", 0.8901, 0.6295, 0.3948], ["Al", 0.9986, 0.2533, 0.3498], ["In", 0.2463, 0.9948, 0.3466], ["Al", 0.0011, 0.7475, 0.3482], ["In", 0.2529, 0.4995, 0.3537], ["Al", 0.495, 0.2477, 0.3479], ["In", 0.75, 0.9994, 0.35], ["Al", 0.502, 0.7434, 0.3513], ["In", 0.7495, 0.5015, 0.3505], ["As", 0.1142, 0.125, 0.3058], ["As", 0.3858, 0.375, 0.3058], ["As", 0.1142, 0.625, 0.3058], ["As", 0.3858, 0.875, 0.3058], ["As", 0.6142, 0.125, 0.3058], ["As", 0.8858, 0.375, 0.3058], ["As", 0.6142, 0.625, 0.3058], ["As", 0.8858, 0.875, 0.3058], ["Al", 0.0, 0.0, 0.2621], ["In", 0.25, 0.25, 0.2621], ["Al", 0.0, 0.5, 0.2621], ["In", 0.25, 0.75, 0.2621], ["Al", 0.5, 0.0, 0.2621], ["In", 0.75, 0.25, 0.2621], ["Al", 0.5, 0.5, 0.2621], ["In", 0.75, 0.75, 0.2621], ["As", 0.1142, 0.375, 0.2184], ["As", 0.3858, 0.125, 0.2184], ["As", 0.1142, 0.875, 0.2184], ["As", 0.3858, 0.625, 0.2184], ["As", 0.6142, 0.375, 0.2184], ["As", 0.8858, 0.125, 0.2184], ["As", 0.6142, 0.875, 0.2184], ["As", 0.8858, 0.625, 0.2184], ["Al", 0.0, 0.25, 0.1747], ["In", 0.25, 0.0, 0.1747], ["Al", 0.0, 0.75, 0.1747], ["In", 0.25, 0.5, 0.1747], ["Al", 0.5, 0.25, 0.1747], ["In", 0.75, 0.0, 0.1747], ["Al", 0.5, 0.75, 0.1747], ["In", 0.75, 0.5, 0.1747], ["As", 0.1142, 0.125, 0.131], ["As", 0.3858, 0.375, 0.131], ["As", 0.1142, 0.625, 0.131], ["As", 0.3858, 0.875, 0.131], ["As", 0.6142, 0.125, 0.131], ["As", 0.8858, 0.375, 0.131], ["As", 0.6142, 0.625, 0.131], ["As", 0.8858, 0.875, 0.131], ["Al", 0.9967, 0.0004, 0.0847], ["In", 0.2476, 0.2508, 0.0876], ["Al", 0.0027, 0.5001, 0.0885], ["In", 0.2523, 0.7472, 0.0867], ["Al", 0.5079, 0.9976, 0.0883], ["In", 0.7476, 0.248, 0.0855], ["Al", 0.5, 0.5027, 0.087], ["In", 0.753, 0.7515, 0.0856], ["As", 0.1086, 0.3758, 0.0443], ["As", 0.3966, 0.13, 0.0494], ["As", 0.1178, 0.8713, 0.0401], ["As", 0.3942, 0.63, 0.041], ["As", 0.6036, 0.3749, 0.041], ["As", 0.8835, 0.1289, 0.0382], ["As", 0.6299, 0.8885, 0.0416], ["As", 0.9031, 0.6293, 0.0422], ["Al", 0.9823, 0.2769, 0.9951], ["In", 0.2778, 0.9916, 0.0077], ["Al", 0.0538, 0.713, 0.9953], ["In", 0.2608, 0.486, 0.0028], ["Al", 0.4672, 0.2592, 0.996], ["In", 0.7426, 0.0257, 0.9866], ["Al", 0.4894, 0.7892, 0.0006], ["In", 0.7766, 0.476, 0.0098], ["Mg", 0.3491, 0.0779, 0.5029], ["O", 0.9312, 0.6371, 0.5926], ["Mg", 0.2122, 0.7481, 0.8378], ["O", 0.3175, 0.4469, 0.8248], ["O", 0.0488, 0.9813, 0.5444], ["Mg", 0.0977, 0.5591, 0.7335], ["Mg", 0.4176, 0.5068, 0.6943], ["Mg", 0.7005, 0.0763, 0.7124], ["O", 0.6048, 0.7872, 0.7225], ["Mg", 0.3095, 0.376, 0.5064], ["Mg", 0.812, 0.7932, 0.8504], ["Mg", 0.1856, 0.8629, 0.5433], ["O", 0.1604, 0.8414, 0.6104], ["Mg", 0.7208, 0.8822, 0.5353], ["Mg", 0.5722, 0.0811, 0.8173], ["Mg", 0.3849, 0.5927, 0.8042], ["O", 0.9835, 0.185, 0.874], ["Mg", 0.2787, 0.6655, 0.7292], ["O", 0.5439, 0.7201, 0.9592], ["O", 0.4369, 0.6592, 0.6642], ["O", 0.1732, 0.4651, 0.525], ["O", 0.1364, 0.8731, 0.8046], ["Mg", 0.5093, 0.3075, 0.7017], ["Mg", 0.4194, 0.8966, 0.8597], ["Mg", 0.6914, 0.9412, 0.6225], ["Mg", 0.934, 0.4882, 0.618], ["O", 0.0939, 0.9598, 0.701], ["O", 0.9207, 0.688, 0.8254], ["Mg", 0.368, 0.1784, 0.8635], ["O", 0.814, 0.7628, 0.5037], ["O", 0.0514, 0.4101, 0.8426], ["O", 0.4829, 0.1617, 0.5321], ["O", 0.8203, 0.8973, 0.5828], ["Mg", 0.8058, 0.2997, 0.5974], ["O", 0.5851, 0.7812, 0.5304], ["Mg", 0.9055, 0.6269, 0.5324], ["O", 0.2526, 0.5012, 0.7064], ["Mg", 0.163, 0.4672, 0.8052], ["Mg", 0.0964, 0.1311, 0.514], ["O", 0.1202, 0.0728, 0.4579], ["Mg", 0.7701, 0.4526, 0.4875], ["Mg", 0.548, 0.7207, 0.5841], ["O", 0.5341, 0.8, 0.8824], ["O", 0.3377, 0.8142, 0.7297], ["Mg", 0.4686, 0.0803, 0.656], ["Mg", 0.8159, 0.6948, 0.7775], ["Mg", 0.8154, 0.4223, 0.924], ["O", 0.8612, 0.9548, 0.853], ["Mg", 0.8159, 0.1745, 0.5199], ["Mg", 0.9595, 0.8635, 0.5153], ["Mg", 0.8498, 0.983, 0.7929], ["Mg", 0.5703, 0.5624, 0.9486], ["Mg", 0.4271, 0.329, 0.8029], ["O", 0.0578, 0.732, 0.5331], ["Mg", 0.8652, 0.457, 0.7655], ["O", 0.2129, 0.6039, 0.6052], ["Mg", 0.6256, 0.8867, 0.7697], ["O", 0.9399, 0.5292, 0.9109], ["O", 0.2781, 0.0302, 0.7519], ["O", 0.4512, 0.9661, 0.4766], ["O", 0.0342, 0.1068, 0.6228], ["Mg", 0.5525, 0.7415, 0.83], ["O", 0.2869, 0.8295, 0.8946], ["Mg", 0.7254, 0.7906, 0.6832], ["O", 0.7019, 0.0417, 0.771], ["Mg", 0.4009, 0.1379, 0.7542], ["O", 0.9398, 0.4955, 0.4861], ["O", 0.4614, 0.5727, 0.7511], ["O", 0.9531, 0.367, 0.5788], ["O", 0.8435, 0.313, 0.7989], ["O", 0.2716, 0.2207, 0.4897], ["O", 0.7003, 0.7858, 0.8074], ["O", 0.7333, 0.5493, 0.9538], ["Mg", 0.3395, 0.202, 0.5687], ["O", 0.3284, 0.127, 0.6222], ["Mg", 0.7544, 0.0409, 0.8918], ["O", 0.87, 0.3561, 0.9758], ["Mg", 0.8374, 0.7575, 0.614], ["Mg", 0.2366, 0.4555, 0.5793], ["O", 0.1513, 0.6151, 0.9753], ["O", 0.5419, 0.1432, 0.7039], ["O", 0.6404, 0.9826, 0.9372], ["O", 0.7499, 0.6239, 0.6838], ["Mg", 0.4851, 0.3999, 0.605], ["Mg", 0.9231, 0.6438, 0.6919], ["O", 0.3019, 0.9868, 0.5495], ["O", 0.4969, 0.9324, 0.804], ["Mg", 0.2695, 0.9443, 0.7024], ["Mg", 0.0695, 0.2622, 0.5989], ["O", 0.7774, 0.4352, 0.6282], ["O", 0.5546, 0.5551, 0.5973], ["O", 0.7112, 0.2924, 0.4915], ["O", 0.3747, 0.3665, 0.5625], ["O", 0.4563, 0.4145, 0.4817], ["Mg", 0.1027, 0.3052, 0.8872], ["Mg", 0.462, 0.8044, 0.6929], ["Mg", 0.016, 0.0284, 0.8495], ["Mg", 0.029, 0.7502, 0.7827], ["O", 0.7574, 0.5467, 0.5355], ["O", 0.3696, 0.7558, 0.8204], ["Mg", 0.0077, 0.1103, 0.9251], ["O", 0.6629, 0.1464, 0.8616], ["O", 0.5354, 0.5809, 0.8317], ["Mg", 0.4169, 0.715, 0.9108], ["O", 0.538, 0.1898, 0.9581], ["O", 0.1307, 0.6153, 0.4532], ["O", 0.1985, 0.4085, 0.9196], ["O", 0.1383, 0.687, 0.6909], ["O", 0.1419, 0.2463, 0.6923], ["O", 0.1733, 0.1919, 0.562], ["Mg", 0.6291, 0.1404, 0.5719], ["O", 0.8895, 0.1034, 0.7105], ["O", 0.9144, 0.7958, 0.6659], ["Mg", 0.2476, 0.0161, 0.906], ["O", 0.4096, 0.8975, 0.9802], ["Mg", 0.4688, 0.0336, 0.944], ["O", 0.5871, 0.4647, 0.6926], ["O", 0.691, 0.3718, 0.8905], ["O", 0.2766, 0.7648, 0.5001], ["O", 0.1686, 0.3773, 0.6237], ["Mg", 0.1142, 0.0004, 0.7653], ["Mg", 0.3155, 0.7269, 0.6235], ["Mg", 0.9213, 0.8895, 0.92], ["Mg", 0.3435, 0.8855, 0.7808], ["O", 0.7077, 0.0413, 0.5231], ["Mg", 0.5827, 0.242, 0.9041], ["Mg", 0.0426, 0.1125, 0.6809], ["Mg", 0.0174, 0.3775, 0.5232], ["O", 0.071, 0.2259, 0.9585], ["O", 0.6039, 0.1036, 0.4414], ["Mg", 0.8718, 0.2124, 0.7529], ["Mg", 0.2322, 0.3456, 0.73], ["Mg", 0.0152, 0.3593, 0.7018], ["O", 0.8018, 0.1488, 0.5809], ["Mg", 0.6901, 0.4806, 0.5807], ["Mg", 0.2685, 0.2686, 0.6502], ["O", 0.6646, 0.7659, 0.6258], ["O", 0.4041, 0.7972, 0.581], ["Mg", 0.171, 0.6271, 0.5086], ["O", 0.559, 0.0319, 0.6086], ["O", 0.9254, 0.9167, 0.4611], ["O", 0.089, 0.4005, 0.7553], ["O", 0.2903, 0.0861, 0.9572], ["Mg", 0.6713, 0.6608, 0.5059], ["Mg", 0.4215, 0.8349, 0.521], ["Mg", 0.9807, 0.2628, 0.8234], ["O", 0.3864, 0.3025, 0.7433], ["Mg", 0.9228, 0.0329, 0.5863], ["O", 0.8556, 0.353, 0.718], ["Mg", 0.2403, 0.2467, 0.9464], ["O", 0.9951, 0.7639, 0.9507], ["O", 0.4489, 0.3166, 0.8803], ["O", 0.429, 0.1649, 0.8097], ["O", 0.0753, 0.9585, 0.9029], ["O", 0.7936, 0.7828, 0.9083], ["Mg", 0.718, 0.2924, 0.8371], ["Mg", 0.1691, 0.0451, 0.5924], ["Mg", 0.3354, 0.4365, 0.8879], ["O", 0.649, 0.5546, 0.4631], ["Mg", 0.0842, 0.6999, 0.5904], ["O", 0.4491, 0.5464, 0.9105], ["Mg", 0.1664, 0.5299, 0.6562], ["O", 0.9655, 0.2274, 0.5075], ["Mg", 0.5446, 0.3203, 0.5212], ["Mg", 0.6383, 0.8206, 0.9243], ["O", 0.9897, 0.0987, 0.7931], ["Mg", 0.8586, 0.6546, 0.9359], ["O", 0.6258, 0.3221, 0.5753], ["Mg", 0.5946, 0.4998, 0.7879], ["O", 0.9478, 0.6135, 0.7485], ["O", 0.8634, 0.0347, 0.9384], ["Mg", 0.1345, 0.7927, 0.9127], ["O", 0.4122, 0.0371, 0.8882], ["Mg", 0.4003, 0.9561, 0.5997], ["Mg", 0.754, 0.4493, 0.6856], ["O", 0.4135, 0.3544, 0.6561], ["Mg", 0.5533, 0.4508, 0.8666], ["O", 0.3914, 0.9287, 0.6607], ["O", 0.1813, 0.6287, 0.7811], ["Mg", 0.902, 0.9338, 0.7052], ["O", 0.899, 0.8538, 0.7578], ["O", 0.1278, 0.6549, 0.8787], ["O", 0.2181, 0.1825, 0.888], ["O", 0.3505, 0.3406, 0.9815], ["Mg", 0.0839, 0.8247, 0.665], ["Mg", 0.9913, 0.5697, 0.8572], ["O", 0.7404, 0.9529, 0.6775], ["Mg", 0.5762, 0.0726, 0.4958], ["Mg", 0.6155, 0.6182, 0.7275], ["Mg", 0.1062, 0.5435, 0.9242], ["Mg", 0.6024, 0.6051, 0.6495], ["O", 0.0026, 0.5029, 0.6714], ["O", 0.5868, 0.3582, 0.8118], ["O", 0.7286, 0.5554, 0.7642]]}, "structure_after_r2scan": {"lattice_angstrom": [[11.771, 0.0, 0.0], [0.0, 11.771, 0.0], [0.0, 0.0, 33.683]], "sites_fractional": [["Al", 0.0108, 0.0026, 0.4335], ["In", 0.2092, 0.211, 0.4336], ["Al", 0.0106, 0.5297, 0.443], ["In", 0.2416, 0.7429, 0.4378], ["Al", 0.4997, 0.0024, 0.4283], ["In", 0.7159, 0.2308, 0.4321], ["Al", 0.5199, 0.4918, 0.4457], ["In", 0.805, 0.7955, 0.4398], ["As", 0.1017, 0.3758, 0.3982], ["As", 0.3725, 0.1247, 0.39], ["As", 0.1169, 0.8693, 0.3911], ["As", 0.3957, 0.6222, 0.4004], ["As", 0.6032, 0.3756, 0.3909], ["As", 0.884, 0.1302, 0.3945], ["As", 0.6219, 0.8609, 0.3963], ["As", 0.887, 0.6317, 0.3952], ["Al", 0.9975, 0.2524, 0.35], ["In", 0.2463, 0.9949, 0.347], ["Al", 0.0003, 0.7477, 0.3485], ["In", 0.2513, 0.499, 0.3541], ["Al", 0.4944, 0.2471, 0.3482], ["In", 0.7486, 0.9986, 0.3508], ["Al", 0.5008, 0.7433, 0.3513], ["In", 0.7486, 0.5012, 0.3511], ["As", 0.1142, 0.125, 0.3058], ["As", 0.3858, 0.375, 0.3058], ["As", 0.1142, 0.625, 0.3058], ["As", 0.3858, 0.875, 0.3058], ["As", 0.6142, 0.125, 0.3058], ["As", 0.8858, 0.375, 0.3058], ["As", 0.6142, 0.625, 0.3058], ["As", 0.8858, 0.875, 0.3058], ["Al", 0.0, 0.0, 0.2621], ["In", 0.25, 0.25, 0.2621], ["Al", 0.0, 0.5, 0.2621], ["In", 0.25, 0.75, 0.2621], ["Al", 0.5, 0.0, 0.2621], ["In", 0.75, 0.25, 0.2621], ["Al", 0.5, 0.5, 0.2621], ["In", 0.75, 0.75, 0.2621], ["As", 0.1142, 0.375, 0.2184], ["As", 0.3858, 0.125, 0.2184], ["As", 0.1142, 0.875, 0.2184], ["As", 0.3858, 0.625, 0.2184], ["As", 0.6142, 0.375, 0.2184], ["As", 0.8858, 0.125, 0.2184], ["As", 0.6142, 0.875, 0.2184], ["As", 0.8858, 0.625, 0.2184], ["Al", 0.0, 0.25, 0.1747], ["In", 0.25, 0.0, 0.1747], ["Al", 0.0, 0.75, 0.1747], ["In", 0.25, 0.5, 0.1747], ["Al", 0.5, 0.25, 0.1747], ["In", 0.75, 0.0, 0.1747], ["Al", 0.5, 0.75, 0.1747], ["In", 0.75, 0.5, 0.1747], ["As", 0.1142, 0.125, 0.131], ["As", 0.3858, 0.375, 0.131], ["As", 0.1142, 0.625, 0.131], ["As", 0.3858, 0.875, 0.131], ["As", 0.6142, 0.125, 0.131], ["As", 0.8858, 0.375, 0.131], ["As", 0.6142, 0.625, 0.131], ["As", 0.8858, 0.875, 0.131], ["Al", 0.9937, 0.002, 0.0846], ["In", 0.2442, 0.2547, 0.0873], ["Al", 0.0032, 0.4997, 0.0877], ["In", 0.2513, 0.7463, 0.0861], ["Al", 0.5071, 0.9978, 0.0883], ["In", 0.7482, 0.2476, 0.0858], ["Al", 0.4968, 0.504, 0.0866], ["In", 0.7519, 0.7523, 0.0858], ["As", 0.1087, 0.3777, 0.0419], ["As", 0.3941, 0.1314, 0.0509], ["As", 0.1128, 0.8718, 0.0412], ["As", 0.3868, 0.6243, 0.0393], ["As", 0.6012, 0.3729, 0.0426], ["As", 0.8798, 0.1283, 0.0377], ["As", 0.6272, 0.8876, 0.0417], ["As", 0.9004, 0.6298, 0.0426], ["Al", 0.9763, 0.2783, 0.995], ["In", 0.2743, 0.9912, 0.01], ["Al", 0.0467, 0.7169, 0.9961], ["In", 0.2542, 0.4836, 0.9948], ["Al", 0.468, 0.2568, 0.9976], ["In", 0.7291, 0.0312, 0.9862], ["Al", 0.4833, 0.7872, 0.0024], ["In", 0.7709, 0.4774, 0.0112], ["Mg", 0.3397, 0.0776, 0.5031], ["O", 0.919, 0.6389, 0.5939], ["Mg", 0.192, 0.7488, 0.8362], ["O", 0.3064, 0.4475, 0.8278], ["O", 0.0378, 0.9811, 0.5459], ["Mg", 0.0811, 0.5578, 0.7369], ["Mg", 0.4026, 0.5099, 0.6968], ["Mg", 0.6883, 0.0803, 0.7138], ["O", 0.5893, 0.7871, 0.7244], ["Mg", 0.3008, 0.3799, 0.5075], ["Mg", 0.7981, 0.7927, 0.8519], ["Mg", 0.1763, 0.8635, 0.5449], ["O", 0.1492, 0.8423, 0.6121], ["Mg", 0.7106, 0.8832, 0.5363], ["Mg", 0.5603, 0.0822, 0.8192], ["Mg", 0.3696, 0.5956, 0.8067], ["O", 0.9764, 0.182, 0.8751], ["Mg", 0.258, 0.6687, 0.7308], ["O", 0.5349, 0.7205, 0.9603], ["O", 0.4219, 0.6603, 0.6657], ["O", 0.1627, 0.4669, 0.5263], ["O", 0.1097, 0.8786, 0.8075], ["Mg", 0.4949, 0.3103, 0.7023], ["Mg", 0.4053, 0.8973, 0.8618], ["Mg", 0.6769, 0.941, 0.6243], ["Mg", 0.9213, 0.489, 0.6191], ["O", 0.0815, 0.9617, 0.7028], ["O", 0.9043, 0.6867, 0.8271], ["Mg", 0.36, 0.1823, 0.8658], ["O", 0.8058, 0.7646, 0.5048], ["O", 0.0435, 0.411, 0.8479], ["O", 0.474, 0.1626, 0.5329], ["O", 0.8064, 0.8982, 0.5848], ["Mg", 0.7905, 0.302, 0.5979], ["O", 0.5752, 0.7818, 0.5317], ["Mg", 0.8952, 0.6277, 0.5336], ["O", 0.237, 0.5039, 0.7086], ["Mg", 0.1511, 0.4665, 0.8087], ["Mg", 0.0846, 0.1304, 0.5151], ["O", 0.1172, 0.0728, 0.4593], ["Mg", 0.7616, 0.4531, 0.4886], ["Mg", 0.5358, 0.7216, 0.5853], ["O", 0.5211, 0.8014, 0.8839], ["O", 0.3218, 0.8147, 0.7307], ["Mg", 0.4556, 0.0825, 0.6571], ["Mg", 0.7988, 0.6935, 0.7791], ["Mg", 0.8052, 0.4247, 0.9258], ["O", 0.8498, 0.9537, 0.8543], ["Mg", 0.8064, 0.1755, 0.5211], ["Mg", 0.9517, 0.8635, 0.5159], ["Mg", 0.8363, 0.9825, 0.7945], ["Mg", 0.5586, 0.5619, 0.9512], ["Mg", 0.4141, 0.3321, 0.8031], ["O", 0.0488, 0.7327, 0.5344], ["Mg", 0.8471, 0.4567, 0.7677], ["O", 0.1993, 0.6048, 0.6073], ["Mg", 0.6154, 0.8885, 0.7707], ["O", 0.9289, 0.5323, 0.9132], ["O", 0.2671, 0.0301, 0.7541], ["O", 0.4443, 0.9683, 0.4768], ["O", 0.0212, 0.1072, 0.6242], ["Mg", 0.5391, 0.7448, 0.8314], ["O", 0.2782, 0.8348, 0.8988], ["Mg", 0.7111, 0.7914, 0.6852], ["O", 0.6899, 0.045, 0.7726], ["Mg", 0.3882, 0.1405, 0.7558], ["O", 0.9314, 0.4972, 0.4868], ["O", 0.4484, 0.5718, 0.7538], ["O", 0.9391, 0.3686, 0.5791], ["O", 0.8334, 0.3144, 0.8019], ["O", 0.2668, 0.2236, 0.4913], ["O", 0.6869, 0.7874, 0.809], ["O", 0.7223, 0.5502, 0.9561], ["Mg", 0.326, 0.2029, 0.5689], ["O", 0.3146, 0.1281, 0.623], ["Mg", 0.7438, 0.0405, 0.8924], ["O", 0.8627, 0.3576, 0.9771], ["Mg", 0.8238, 0.7581, 0.6157], ["Mg", 0.2237, 0.4562, 0.581], ["O", 0.1481, 0.6267, 0.9744], ["O", 0.5287, 0.1462, 0.7049], ["O", 0.6302, 0.9815, 0.9371], ["O", 0.737, 0.6253, 0.6861], ["Mg", 0.4725, 0.4004, 0.6064], ["Mg", 0.9121, 0.6464, 0.6939], ["O", 0.2917, 0.9884, 0.5501], ["O", 0.4871, 0.9329, 0.8056], ["Mg", 0.2567, 0.9471, 0.7038], ["Mg", 0.0545, 0.2631, 0.6], ["O", 0.7646, 0.4373, 0.6294], ["O", 0.5412, 0.5564, 0.5985], ["O", 0.7022, 0.2928, 0.4928], ["O", 0.3626, 0.3676, 0.5638], ["O", 0.449, 0.4188, 0.4831], ["Mg", 0.0896, 0.3051, 0.8938], ["Mg", 0.4476, 0.805, 0.6942], ["Mg", 0.0066, 0.0237, 0.8495], ["Mg", 0.0083, 0.7526, 0.7839], ["O", 0.7469, 0.5481, 0.5366], ["O", 0.3519, 0.7603, 0.8218], ["Mg", 0.9974, 0.1077, 0.926], ["O", 0.6524, 0.1478, 0.8631], ["O", 0.5196, 0.5848, 0.835], ["Mg", 0.4058, 0.7168, 0.9133], ["O", 0.5411, 0.1841, 0.961], ["O", 0.1246, 0.6153, 0.4543], ["O", 0.1921, 0.4169, 0.9274], ["O", 0.1165, 0.688, 0.6942], ["O", 0.1284, 0.2475, 0.694], ["O", 0.1589, 0.1935, 0.563], ["Mg", 0.6176, 0.1396, 0.5724], ["O", 0.8764, 0.1063, 0.7115], ["O", 0.9002, 0.7986, 0.6673], ["Mg", 0.2384, 0.017, 0.9078], ["O", 0.4056, 0.8983, 0.9832], ["Mg", 0.4614, 0.031, 0.945], ["O", 0.5728, 0.4667, 0.6933], ["O", 0.6806, 0.3738, 0.8925], ["O", 0.2677, 0.766, 0.5012], ["O", 0.1529, 0.3784, 0.6249], ["Mg", 0.1007, 0.0025, 0.7664], ["Mg", 0.3036, 0.727, 0.6245], ["Mg", 0.9099, 0.89, 0.9205], ["Mg", 0.3386, 0.8873, 0.7813], ["O", 0.6983, 0.0417, 0.5239], ["Mg", 0.5752, 0.2425, 0.9066], ["Mg", 0.029, 0.1138, 0.6823], ["Mg", 0.0073, 0.3772, 0.5238], ["O", 0.0614, 0.2304, 0.9565], ["O", 0.5997, 0.1037, 0.4419], ["Mg", 0.8619, 0.21, 0.7561], ["Mg", 0.2181, 0.3477, 0.7315], ["Mg", 0.9993, 0.359, 0.7041], ["O", 0.7907, 0.1505, 0.5818], ["Mg", 0.6777, 0.4842, 0.5819], ["Mg", 0.2535, 0.2702, 0.651], ["O", 0.6506, 0.766, 0.6275], ["O", 0.3916, 0.7985, 0.5822], ["Mg", 0.1615, 0.6288, 0.5098], ["O", 0.5462, 0.0329, 0.6096], ["O", 0.9223, 0.9161, 0.4615], ["O", 0.0764, 0.3993, 0.7585], ["O", 0.2822, 0.0829, 0.9591], ["Mg", 0.6622, 0.6625, 0.5063], ["Mg", 0.412, 0.8367, 0.5221], ["Mg", 0.9722, 0.266, 0.8263], ["O", 0.3728, 0.3047, 0.7444], ["Mg", 0.9098, 0.0329, 0.5877], ["O", 0.8405, 0.3529, 0.7207], ["Mg", 0.2364, 0.2427, 0.9493], ["O", 0.9833, 0.7665, 0.9522], ["O", 0.4396, 0.3173, 0.8851], ["O", 0.418, 0.1686, 0.8113], ["O", 0.0651, 0.9585, 0.904], ["O", 0.7818, 0.7829, 0.9096], ["Mg", 0.7055, 0.2947, 0.8388], ["Mg", 0.1561, 0.047, 0.5936], ["Mg", 0.324, 0.4356, 0.8914], ["O", 0.6426, 0.5554, 0.4636], ["Mg", 0.0722, 0.7018, 0.5919], ["O", 0.4344, 0.5474, 0.914], ["Mg", 0.1504, 0.5302, 0.6583], ["O", 0.9554, 0.2275, 0.5075], ["Mg", 0.5345, 0.3218, 0.5224], ["Mg", 0.6271, 0.8203, 0.9252], ["O", 0.9751, 0.1002, 0.7933], ["Mg", 0.8467, 0.6569, 0.9382], ["O", 0.6148, 0.3238, 0.5764], ["Mg", 0.578, 0.5045, 0.7908], ["O", 0.9314, 0.6123, 0.7507], ["O", 0.8525, 0.0356, 0.9394], ["Mg", 0.1258, 0.795, 0.9144], ["O", 0.4032, 0.0397, 0.8894], ["Mg", 0.3869, 0.9577, 0.6011], ["Mg", 0.7419, 0.4512, 0.6871], ["O", 0.3979, 0.3564, 0.6572], ["Mg", 0.5399, 0.4511, 0.8688], ["O", 0.379, 0.9312, 0.6624], ["O", 0.1653, 0.6304, 0.7843], ["Mg", 0.8862, 0.9358, 0.7065], ["O", 0.8798, 0.8534, 0.7586], ["O", 0.1147, 0.6591, 0.8794], ["O", 0.2119, 0.1891, 0.891], ["O", 0.3512, 0.3343, 0.9817], ["Mg", 0.0697, 0.8266, 0.6668], ["Mg", 0.9778, 0.5712, 0.859], ["O", 0.7242, 0.9543, 0.6795], ["Mg", 0.5678, 0.0758, 0.4961], ["Mg", 0.6018, 0.6173, 0.729], ["Mg", 0.0946, 0.5505, 0.9254], ["Mg", 0.5881, 0.605, 0.6511], ["O", 0.987, 0.5018, 0.6732], ["O", 0.5729, 0.3618, 0.8145], ["O", 0.712, 0.555, 0.7667]]}, "definitions": "The barrier for holes is the channel's valence edge less the insulator's, and that for electrons is the insulator's conduction edge less the channel's. By our own rule, the glass's valence edge passes over one filled level for every 20 anions, which in oxides usually puts it 0.2 to 0.7 eV under the highest, and with nitrogen can put it further. Its conduction edge passes over up to as many empty levels that are spread over fewer than ten atoms.", "run_times": ["r²SCAN and HSE06 on the channel's crystal in our DFT code (8 atoms): 322 s on 16 vCPUs (Intel Xeon).", "melt, quench and vibrations of the glass with PET-MAD, 6 runs (132 atoms): 2,167 to 2,276 s each on 4 vCPUs (AMD EPYC).", "r²SCAN relaxation of the glass in our DFT code, 6 runs (132 atoms): 111 to 925 s each on 16 vCPUs (AMD EPYC, Intel Xeon).", "levels of the glass in our DFT code, once with HSE06 and twice with dielectric-dependent PBE0, 6 runs (132 atoms): 323 to 548 s each on 16 vCPUs (AMD EPYC).", "melt and quench of the insulator on the channel with PET-MAD, 10 runs (282 atoms): 915 to 1,533 s each on 16 vCPUs (AMD EPYC, Intel Xeon).", "r²SCAN relaxation of the stack in our DFT code, 10 runs (282 atoms): 214 to 809 s each on 16 vCPUs (AMD EPYC, Intel Xeon)."]}